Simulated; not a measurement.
{"property": "capture of carriers at a defect's level", "host": "monoclinic HfO₂", "formula": "HfO2", "space_group": "P2_1/c", "defect": "Sr on a site of Hf", "symbol": "Sr_Hf", "level": "(+2/+1)", "method": "Every value is calculated by DFT, and not measured, in our plane-wave PAW DFT code. Each is under its method's name: the screened hybrid HSE06; DD-r²SCAN, which is r²SCAN with a share of 1/ε∞ = 0.22 of unscreened exact exchange; the middle-range hybrid HISS; or plain r²SCAN, whose gap is too narrow. The cell has 144 sites, on r²SCAN's lattice, with one mean-value k-point and smooth cutoffs centred on 510 eV (HSE06 and HISS) and 540 eV (DD-r²SCAN and r²SCAN). Each charge's start came from a search of many sites, shapes and spins in r²SCAN and HSE06, on an earlier build. HSE06 relaxed those starts. To find two states that a downhill path joins, one charge's structure is then given the other charge and relaxed. Each method relaxed both states at those spins, and followed each along the line through the minima, with closed shells kept unpolarised. Lower electronic states were searched for at both minima's structures, and not at the other points. The points take a looser SCF tolerance than the default, which moved a test's energy by under 0.2 meV. Where the carrier leaves its orbital on the defect, the difference of the two curves is extended as a straight line. Levels have Kumagai and Oba's correction (Phys. Rev. B 89, 195205), and count from that method's own band edges. The ions beyond the cell are added, as a second vibration that a point charge displaces, to the relaxation energies, Huang–Rhys factors, light, barriers and cross-sections. Cross-sections follow Alkauskas, Yan and Van de Walle (Phys. Rev. B 90, 075202), on each method's anharmonic curves. All take HSE06's electron–phonon coupling with the bands within 26 meV of the edge, uncorrected for the cell's charge, and a point charge's Sommerfeld factor at HSE06's harmonic mean mass. That analysis is by our own code. There is no spin–orbit coupling, dispersion term, vibrational entropy or narrowing of the gap by vibrations.", "lab_check": {"result": "This kind missed most of the marks that were set before it was compared with measurements. Only its levels passed. The figures are HSE06's, mostly for Si, Ge and GaN, and no gate oxide or silicon nitride was checked.", "levels": "Passed in HSE06 and DD-r²SCAN, and missed in the other two. 55 of 57 were found, and missed by 0.13 eV on average (10% of the gap), and by up to 0.67. DD-r²SCAN's missed by 0.13, HISS's by 0.18 and r²SCAN's by 0.28. Differences within a host missed by 0.14 eV, which is 90% of their mean size, though those over 0.2 eV had the right sign in 93% of pairs. The only three in oxides (Ga₂O₃ and ZnO) were all about 0.4 eV too shallow (34 to 71% of their depth). HSE06's gaps of GaN and AlN are 8% too narrow, and the other hybrids' 5 to 16% too wide. Oxides' gaps may be further off.", "relaxation_energies": "Missed. 20 were too large by 0.17 eV on average (53% of the measured mean), as an offset and not a factor, and the other hybrids' were larger still. In GaN about 0.07 eV of that comes from how the measured ones are defined. Changes within a host were good to 28%, and those over 0.1 eV had the right sign in 96% of pairs. Ten phonon energies were 37% too low, largely as they leave out the ions beyond the cell.", "light": "Missed. All 16 energies were too low, by 0.45 eV on average (17%; DD-r²SCAN's missed by 12% and HISS's by 11%) and by up to 1.3 in ZnO, though changes over 0.2 eV within a host all had the right sign. Ten widths in GaN were within 11% on average, but their order was unreliable.", "cross_sections": "Missed badly. 30 of 44 got a value. The 16 that release under three times their relaxation energy were off by a median factor of 10, and by up to 10⁵. The other 14 were off by a median factor of about 6,000, and by up to 10¹⁰ or more, nearly all too low, as were all 7 at attractive centres.", "barriers": "Missed. The cross-sections' own had a value for only 11, which missed by 0.02 eV on average, or as much as their size. Of the 16 classical barriers on the curves, 8 were under 0.1 eV, and the rest were 0.12 to 2.3 eV. So a high barrier or a small cross-section here doesn't show that the real capture is slow."}, "known_error": "A random sample, of 69 levels of 25 defects, was repeated in HSE06 in a cell about twice as large, at one k-point. In gaps over 2 eV the levels moved by 0.3% of the gap on average, the relaxation energies by 1.5% of their mean and the barriers by 5% of theirs. In narrower gaps those were 1.3%, 7% and 27%, the last mostly in a few cases. Cross-sections typically moved under twofold, but at worst by over 10⁵ (in Ge). By the later, fuller set of those repeats, about one in nine distances between the minima, and one in seven Huang–Rhys factors, moved by 10% or more. Searching 26 crossings in all coordinates changed their barriers by about 20% of their mean, and lowered 5 by over 0.1 eV. In a small cell, VASP's HSE06 repeated 172 sums of the two relaxation energies to 0.3% of their mean in the wider gaps, and to 0.5% in the narrower. In one more it ended in another electronic state, and was 55% higher. A barrier that rests on an extended curve is rough. Searching 61 defects again, with three times the random moves, found a lower state at 7 of their 183 stable charges (4%).", "definitions": "Q is the mass-weighted distance along the straight line from the higher charge's minimum (x = 0) to the lower's (x = 1). A charge's relaxation energy is its energy at the other's structure above its own minimum. Its phonon energy is from the cell's curvature along Q about that minimum, and its Huang–Rhys factor counts the phonons in its relaxation. A barrier on the curves is the least classical energy at which the two states meet, with the carrier at its band's edge. Tunnelling or a crossing off the line can make a real activation energy far lower, and a repulsive centre's field adds to it. Marcus's is (released − λ)²/4λ, for the mean relaxation energy λ, where the two are within twofold. A capture is inverted if it releases more than the final charge's relaxation energy. Light's energies are vertical ones, between the level and that band's edge. They're given where they lie in the gap and both charges keep the carrier on the defect, and don't show that it glows. A width is at half height, for a Gaussian. It takes one vibration along the line for all those in the cell, and so is narrower than they would give wherever soft and stiff ones both take part. A cross-section is for direct capture by many phonons alone, into one final structure, and is the coefficient over √(3kT/m), with the density-of-states mass. It leaves out capture through excited or hydrogen-like states, other vibrations, Auger capture and light, so a real one can be far larger. The carrier is taken to be in its band, though many oxides trap holes by themselves. A host's atom between the sites, with an empty site beside it, has sometimes just swung aside by about 1 Å, with its bonds whole. A small v is a vacancy.", "notes_with_values_in_HSE06_unless_they_name_another_method": ["In this host HSE06 traps a hole with no defect, about 0.11 eV from its band's edge. So a defect binds one only by as much as its level is deeper than that.", "Some of these results are doubtful; see the notes after them."], "band_gap_eV": {"HSE06": 5.72, "DD-r²SCAN": 6.58, "HISS": 6.58, "r²SCAN": 4.59}, "level_above_valence_band_eV": {"HSE06": 0.47, "DD-r²SCAN": 0.92, "HISS": 0.93, "r²SCAN": -0.12}, "distance_between_the_minima_u½Å": {"HSE06": 3.04, "DD-r²SCAN": 3.06, "HISS": 3.12, "r²SCAN": 2.76}, "longest_move_of_an_atom_Å": {"HSE06": 0.34, "DD-r²SCAN": 0.3, "HISS": 0.26, "r²SCAN": 0.3}, "part_of_each_relaxation_energy_from_ions_beyond_the_cell_eV": 0.28, "states": [{"charge": 2, "net_spin_μB": 2, "structure_in_HSE06": "One Sr lies on a 7-fold site of Hf, with 7 O at 2.29 to 2.93 Å. Of the host's other atoms, these have drawn together: O–O from 2.79 to 1.45 Å.", "relaxation_is_a_rough_one_from_an_extended_curve_in": "HSE06, DD-r²SCAN and r²SCAN", "relaxation_energy_eV": {"HSE06": 1.09, "DD-r²SCAN": 1.26, "HISS": 1.37, "r²SCAN": 0.76}, "phonon_energy_meV": {"HSE06": 30, "DD-r²SCAN": 31, "HISS": 31, "r²SCAN": 26}, "Huang_Rhys_factor": {"HSE06": 30.0, "DD-r²SCAN": 35.0, "HISS": 38.0, "r²SCAN": 22.0}}, {"charge": 1, "net_spin_μB": 1, "structure_in_HSE06": "One Sr lies on a 7-fold site of Hf, with 7 O at 2.26 to 2.93 Å. Of the host's other atoms, these have drawn together: O–O from 2.79 to 1.45 Å.", "relaxation_energy_eV": {"HSE06": 1.52, "DD-r²SCAN": 1.49, "HISS": 1.5, "r²SCAN": 1.01}, "phonon_energy_meV": {"HSE06": 33, "DD-r²SCAN": 33, "HISS": 33, "r²SCAN": 32}, "Huang_Rhys_factor": {"HSE06": 41.0, "DD-r²SCAN": 40.0, "HISS": 40.0, "r²SCAN": 26.0}}], "electron_capture": {"reaction": "Sr_Hf(+2) + e⁻ → Sr_Hf(+1)", "centre": "attractive", "energy_released_eV": {"HSE06": 5.25, "DD-r²SCAN": 5.66, "HISS": 5.64, "r²SCAN": 4.7}, "barrier_rests_on_an_extended_curve_in": "HSE06, DD-r²SCAN, HISS and r²SCAN", "barrier_on_the_curves_eV": {"DD-r²SCAN": "over 2.5", "HISS": "over 2.5", "r²SCAN": "over 2.5"}, "Marcus's_barrier_eV": {"HSE06": "over 2.5", "DD-r²SCAN": "over 2.5", "HISS": "over 2.5", "r²SCAN": "over 2.5"}, "emitted_light_eV": {"HSE06": 3.72, "DD-r²SCAN": 4.17, "HISS": 4.14, "r²SCAN": 3.69}, "its_width_at_0_K_eV": {"HSE06": 0.62, "DD-r²SCAN": 0.6, "HISS": 0.59, "r²SCAN": 0.43}, "doubts_on_the_cross_section": "In HSE06 the capture releases over three times its relaxation energy, where one vibration gives far too little, and other routes usually take over. An attractive centre often captures much faster through its hydrogen-like states.", "direct_multiphonon_cross_section_at_300_K_cm²": {"HSE06": "under 1e-24", "DD-r²SCAN": "under 1e-24", "HISS": "under 1e-24", "r²SCAN": "under 1e-24"}, "in_HSE06": {"coupling_eV_per_u½Å": 0.0077, "coupling_taken_at": "Sr_Hf(+2)", "Sommerfeld_factor_at_300_K": 21.0}}, "hole_capture": {"reaction": "Sr_Hf(+1) + h⁺ → Sr_Hf(+2)", "centre": "repulsive", "energy_released_eV": {"HSE06": 0.47, "DD-r²SCAN": 0.92, "HISS": 0.93, "r²SCAN": -0.12}, "barrier_rests_on_an_extended_curve_in": "DD-r²SCAN and r²SCAN", "barrier_on_the_curves_eV": {"DD-r²SCAN": 0.03, "HISS": 0.04}, "Marcus's_barrier_eV": {"HSE06": 0.13, "DD-r²SCAN": 0.04, "HISS": 0.04, "r²SCAN": 0.28}, "absorbed_light_that_frees_the_carrier_eV": {"HSE06": 2.0, "DD-r²SCAN": 2.41, "HISS": 2.44, "r²SCAN": 0.9}, "direct_multiphonon_cross_section_at_300_K_cm²": {"HSE06": 1.2e-18, "DD-r²SCAN": 3e-17, "HISS": 1.7e-17, "r²SCAN": 1e-21}, "its_range_among_the_hybrids_in_decades": 1.4, "in_HSE06": {"coupling_eV_per_u½Å": 0.041, "coupling_taken_at": "Sr_Hf(+2)", "Sommerfeld_factor_at_300_K": 0.0014, "coefficient_at_300_K_cm³_per_s": 8.1e-12, "cross_section_cm²": {"150 K": 3.5e-20, "450 K": 7.1e-18}, "its_activation_energy_near_300_K_eV": 0.12}}, "agreement_between_methods": {"the_level_lies": {"in the gap's lower half": "HSE06, DD-r²SCAN and HISS", "outside the gap": "r²SCAN"}, "the_lower_barrier_on_the_curves_is": {"the hole's": "HSE06, DD-r²SCAN, HISS and r²SCAN"}, "the_electron's_capture_is": {"inverted": "HSE06, DD-r²SCAN, HISS and r²SCAN"}, "the_hole's_capture_is": {"not inverted": "HSE06, DD-r²SCAN, HISS and r²SCAN"}, "range_of_λ_among_the_hybrids_as_percent_of_its_mean": 9}, "atoms_in_HSE06": {"orbital_that_takes_the_carrier": "By Löwdin's projections at x = 0.5 and one k-point, which can make like atoms differ, it has 55% on O3 (mostly p) and 23% on O7 (mostly p), and 5% on the half of the atoms that is furthest from the defect.", "bonds_and_near_distances_that_change_most_Å_from_+2_to_+1": ["O3–O7 2.30 → 2.70", "Hf1–O3 2.298 → 2.070", "Hf2–O3 2.059 → 1.949", "Hf2–O9 2.163 → 2.265", "Hf3–O7 2.198 → 2.099", "O3–Sr1 2.340 → 2.258", "Hf1–O8 2.082 → 2.161"], "columns": "atom | place at x = 0, in Å from the defect's middle | move to x = 1, in Å | moments at x = 0 and 1, in μB | Bader charges likewise", "nearest_atoms": ["Sr1 | 0.00 0.00 0.00 | 0.00 -0.01 0.00 | 0.06 0.03 | 1.62 1.61", "O1 | -0.86 -1.48 -1.52 | 0.00 0.00 -0.01 | 0.00 0.00 | -1.39 -1.40", "O2 | 2.10 -0.93 0.43 | 0.00 -0.04 0.02 | 0.53 0.53 | -1.03 -1.02", "O3 | 1.00 2.07 -0.44 | 0.09 -0.22 -0.24 | 0.63 0.00 | -0.95 -1.36", "O4 | -1.28 -1.53 1.27 | -0.01 -0.02 0.01 | 0.01 0.00 | -1.39 -1.40", "O5 | -1.69 1.35 1.12 | 0.00 0.00 0.01 | 0.01 0.00 | -1.40 -1.41", "O6 | -1.24 1.25 -1.70 | -0.06 -0.01 0.00 | 0.01 0.00 | -1.40 -1.40", "Hf1 | 0.32 2.36 -2.61 | 0.04 -0.06 0.05 | 0.00 0.00 | 2.77 2.77", "Hf2 | 2.94 2.76 -0.41 | -0.14 -0.01 -0.02 | -0.01 0.00 | 2.75 2.75", "O7 | 1.59 4.18 0.25 | 0.07 0.13 0.03 | 0.27 0.00 | -1.20 -1.36", "O8 | -0.30 3.77 -4.01 | 0.00 0.00 0.01 | 0.00 0.00 | -1.40 -1.41", "O9 | 3.94 3.80 1.21 | 0.01 0.00 0.02 | 0.00 0.00 | -1.41 -1.41", "Hf3 | 2.35 4.89 2.19 | 0.00 0.01 -0.02 | 0.01 0.00 | 2.78 2.77"]}, "curves_in_HSE06": {"columns": "x | Q in u½Å | the cell's energy in eV above its own minimum, of Sr_Hf(+2) | of Sr_Hf(+1). Brackets mark a point that the curve leaves out, as one charge's electrons are changing their state there or before it, and a dash one that wasn't obtained.", "points": ["-1.47 | -4.47 | 2.618 | –", "-1.10 | -3.36 | 1.417 | –", "-0.74 | -2.26 | 0.614 | –", "-0.38 | -1.15 | 0.155 | (1.460)", "0.00 | 0.00 | 0.000 | 1.240", "0.25 | 0.76 | 0.061 | 0.692", "0.50 | 1.52 | 0.233 | 0.305", "0.75 | 2.28 | 0.479 | 0.075", "1.00 | 3.04 | (0.643) | 0.000", "1.34 | 4.07 | (0.785) | 0.137", "1.71 | 5.21 | (1.222) | 0.597", "2.09 | 6.37 | (1.996) | 1.399", "2.50 | 7.59 | (3.165) | 2.600"]}, "host_crystal": {"primitive_cell_Å": ["5.1136 0.0000 -0.0068", "0.0000 5.1816 0.0000", "-0.8647 0.0000 5.2237"], "supercell_matrix": [[-1, 2, -1], [1, 2, 1], [2, -1, -1]], "nearest_image_Å": 12.4, "means_over_directions_in_r²SCAN": {"optical_permittivity": 4.55, "static_permittivity": 17.6, "mean_longitudinal_optical_phonon_meV": 83}, "masses_of_one_band_and_valley_in_HSE06": {"electron": {"density_of_states": 1.6, "harmonic_mean": 1.3}, "hole": {"density_of_states": 3.1, "harmonic_mean": 2.7}}}, "notes_on_the_results": {"notes_with_values_in_HSE06_unless_they_name_another_method": ["This Sr_Hf(+1) lies 0.07 eV above the lowest that was found at that charge, and so is metastable. The level between the two charges' lowest states is at 0.40 eV from the valence band's edge.", "In r²SCAN the level lies outside the gap, so one of the two charges would give up its carrier to a band.", "With no defect, this host traps two holes in HSE06 as an O–O bond, and this level is little deeper than that, if at all. "]}, "run_times": ["HSE06 relaxation and search for lower electronic states in our DFT code, 4 runs (144 atoms): 40 to 73 s each on one H200.", "HSE06 in our DFT code: both charges' relaxations, the points of both curves, and the searches for lower electronic states (144 atoms): 271 s on one H200.", "HSE06 relaxation of the perfect supercell, and band edges in the primitive cell, in our DFT code (144 atoms): 19 s on one H200.", "HSE06 electron–phonon couplings with the band edges in our DFT code (144 atoms): 118 s on one H200.", "DD-r²SCAN in our DFT code: both charges' relaxations, the points of both curves, and the searches for lower electronic states (144 atoms): 349 s on one H200.", "DD-r²SCAN relaxation of the perfect supercell, and band edges in the primitive cell, in our DFT code (144 atoms): 17 s on one H200.", "HISS in our DFT code: both charges' relaxations, the points of both curves, and the searches for lower electronic states (144 atoms): 344 s on one H200.", "HISS relaxation of the perfect supercell, and band edges in the primitive cell, in our DFT code (144 atoms): 49 s on one H200.", "r²SCAN in our DFT code: both charges' relaxations, the points of both curves, and the searches for lower electronic states (144 atoms): 1,207 s on 32 vCPUs (Intel Xeon).", "r²SCAN relaxation of the perfect supercell, and band edges in the primitive cell, in our DFT code (144 atoms): 20 s on 32 vCPUs (AMD EPYC)."]}